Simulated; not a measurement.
{"formula": "NaAu(SO4)2", "space_group": "P2_1/c", "property": "lattice thermal conductivity", "of": {"temperature_K": 300}, "method": {"name": "the phonons' Boltzmann equation with three-phonon, four-phonon and isotope scattering, and wave-like tunnelling between branches, on forces from r²SCAN", "program": "The DFT code, phono3py 4.13 and FourPhonon 1.3, with our own scripts for the force constants", "known_error": "In our tests near 300 K, some in PBEsol, crystals that were too anharmonic for this method or had imaginary modes came out at 0.3 to 4 times the measured value."}, "notes": ["Wavevectors q are in the reciprocal axes of the conventional cell.", "The values leave out spin–orbit coupling.", "The remaining notes are on the crystal's structure and ground state.", "In our tests on compounds of Rh, Ir, Pd, Pt or Au with oxygen or a halogen, the gap in r²SCAN was typically 30 to 50% narrower than HSE06's, which may itself be too wide."], "caution": "Some of these results are doubtful; see the notes after them.", "structure": {"cell": {"a": 4.715, "b": 8.373, "c": 9.165, "beta": 114.73}, "sites": [["Na", "2a", 0, 0, 0], ["Au", "2c", 0, 0, 0.5], ["S", "4e", 0.3968, 0.2093, 0.3868], ["O", "4e", 0.2337, 0.1097, 0.2497], ["O", "4e", 0.2467, 0.7047, 0.0602], ["O", "4e", 0.3185, 0.1233, 0.8709], ["O", "4e", 0.365, 0.1404, 0.5352]], "relaxed_in": "r²SCAN", "starting_structure": "a measured one from the Crystallography Open Database"}, "values": {"conductivity_W_per_m_K": null}, "ground_state": {"method": "r²SCAN", "program": "dft", "energy_above_hull_meV_per_atom": 0, "magnetic_order": "none"}, "notes_on_the_results": {"notes": ["The conductivity isn't settled, since the calculation gives its phonons a mean width of 12.5% of their frequencies, which is too wide for the method, whose limit is 8%. That width may be the method's error, since the crystal has stiff bonds, with phonons up to 1358 cm⁻¹, and where such bonds swing, as in a molecular ion, this method can overstate four-phonon scattering. Without four-phonon scattering, whose calculated rates are unsure once they are so high, the mean width would be 4.7%. The fitted force constants give no imaginary phonon.", "The solution itself came to 0.71 W/(m K), as a mean over directions. That and the figures below may be far off, and count as no values. In our tests, crystals that were too anharmonic mostly came out at 0.4 to 0.9 times their measured conductivities, but CuI at 4 times. The force constants were fitted to the forces in 70 randomly displaced supercells, with Born charges found by perturbation theory with r²SCAN.", "By direction, the solution came to 1.01 W/(m K) along a, 0.53 along b and 0.58 along c, and its principal values are 0.53, 0.56 and 1.03. The lowest lies along b.", "The heat capacity is 2.01 MJ/(m³ K). In displacements as large as classical thermal motion's, the cubic forces are 13% of the harmonic ones. The strongest bonds set that figure, which says little of a loosely held atom. Over all the modes, most of which carry little heat, the phonons' widths are on average 12.5% of their frequencies, and would be 4.7% without four-phonon scattering. Four-phonon collisions make 39% of the scattering of those that carry the heat.", "Half of the heat is carried by phonons below 51 cm⁻¹, and nine tenths below 511, in a spectrum that reaches 1358 and whose widest gap runs from 977 to 1151. Half is carried by free paths of over 1.6 nm, in modes that hold 2.7% of the heat capacity. Half is carried by phonons that are faster than 1.7 km/s, and half by those that live longer than 0.88 ps. These medians follow whichever modes still carry the heat, so more scattering can raise them.", "By frequency, in steps of 100 cm⁻¹ from zero, the shares of the heat are 64, 10, 6, 10, 1, 2, 1, 0 and 4%, with 3% above 900. By branch, counted from the lowest at each wavevector, the first 6 carry 18, 12, 12, 4, 6 and 4%, and the other 66 together 43%.", "These are the 8 modes with the largest shares of the heat on this mesh of 275 wavevectors, each with its number of equivalent wavevectors, its frequency, speed and lifetime, and their joint share: branch 1 at q = (0, 0, 1/5), ×2, 12 cm⁻¹, 1.6 km/s, 44 ps, 5.5%; branch 1 at q = (1/11, 0, 0), ×2, 13 cm⁻¹, 2.2 km/s, 16 ps, 3.4%; branch 3 at q = (0, 0, 1/5), ×2, 25 cm⁻¹, 3.0 km/s, 6.0 ps, 2.5%; branch 2 at q = (1/11, 1/5, 0), ×4, 23 cm⁻¹, 2.0 km/s, 4.5 ps, 1.5%; branch 2 at q = (0, 0, 1/5), ×2, 17 cm⁻¹, 1.9 km/s, 8.4 ps, 1.3%; branch 1 at q = (0, 1/5, 0), ×2, 16 cm⁻¹, 1.9 km/s, 6.6 ps, 1.3%; branch 4 at q = (1/11, 0, 2/5), ×2, 42 cm⁻¹, 2.9 km/s, 4.4 ps, 1.1%; branch 2 at q = (1/11, 0, −1/5), ×2, 18 cm⁻¹, 2.4 km/s, 4.3 ps, 1.1%. The modes nearest Γ also stand for the longer waves that the mesh misses, so their shares, and those of the lowest frequencies, depend on the mesh. The four-phonon rates are sampled at random, so the lifetime and share of a mode that is scattered mostly that way can be far off.", "It would be 58% higher without four-phonon scattering, the same with one isotope of each element, and 1% lower by relaxation times, which treat every collision as resisting the flow. Tunnelling between modes gives 49% of it, or 0.35 W/(m K), which is left out of the shares of the heat above. Our own correction for the longest sound waves, which phono3py's mesh samples poorly, gives 5% of the conductivity. In grains of 100 nm, whose walls scatter every phonon, it is 0.68 W/(m K), or 96% as much. That includes 0.35 W/(m K) of tunnelling, which was calculated again with the walls' scattering added to the modes' widths. Of the heat in those grains, tunnelling aside, half is carried below 59 cm⁻¹ and nine tenths below 520, and the lowest three branches carry 38%. With tunnelling, the conductivity within such a grain is 0.99 W/(m K) along a, 0.52 along b and 0.55 along c. Tunnelling isn't calculated again for the mean values without four-phonon scattering and with one isotope of each element, but is held at 0.35 W/(m K).", "By the fitted force constants, the lowest optical mode at Γ is 39 cm⁻¹, moving the atoms mostly along b, with 51% of its kinetic energy on Au, 21% on Na and 21% on O; and the lowest mode of the waves that double the cell, at q = (0, 1/2, 1/2), is 30 cm⁻¹, with 54% of its kinetic energy on Au, 31% on O and 15% on S. Under 40 cm⁻¹ the fit can be off by tens of cm⁻¹, and can hide a weak instability. A mode can be low because its atoms are heavy, so these shares needn't show which atom is held most loosely.", "At 300 K its phonons are strongly damped. Heat then also shifts their frequencies, which is left out, and can change the value by a third or more. The widths and the four-phonon share may be too high, and the conductivity too low, since the crystal has stiff bonds, with phonons up to 1358 cm⁻¹, and where such bonds swing, as in a molecular ion, this method can overstate four-phonon scattering.", "A separate calculation of its harmonic spectrum, by frozen waves, found no imaginary mode at its own wavevectors."]}, "run_times": {"this_property": ["Drawing of randomly displaced supercells: 3 s on 4 vCPUs (AMD EPYC).", "r²SCAN single point, 14 runs: from 13 s (72 atoms, 3 k-points) to 34 s (120 atoms, 1 k-point) on 4 vCPUs (AMD EPYC), summing to 4.9 min.", "r²SCAN single point, 60 runs: from 6 s (72 atoms, 4 k-points) to 31 s (120 atoms, 2×2×2 k-mesh) on 16 vCPUs (AMD EPYC), summing to 13 min.", "r²SCAN DFPT permittivity and Born charges with their ground state (24 atoms, 54 k-points, further k-points of its own for the field's response): 18 s on 16 vCPUs (AMD EPYC).", "phono3py and FourPhonon, phonon Boltzmann transport with three-phonon scattering and randomly sampled four-phonon processes, after a fit of force constants to given forces (24 atoms, 275 three-phonon q-points): 6.6 min on 16 vCPUs (AMD EPYC).", "Together these used 5.7 vCPU-hours."]}}